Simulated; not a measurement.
{"series": "A free film of polar orthorhombic (Pca2₁) HfO2 with (011) faces, 8 layers of cations thick, at its crystal's own lattice, with 3 × (H2O taken up) on each face of the cell", "what_changes": "what cancels the polarisation's bound charge", "about": "These values are gathered from the members' own records, and the series may have further members that aren't given here. A pair of members is compared in the methods that have both. The methods disagree on it if two put it in opposite orders, each by more than any stated margin, and it's otherwise too close to tell if one is within that margin. Signs are counted likewise. A percentage is null where the mean size is within the margin. Agreement between methods doesn't show that they're right.", "quantities": [{"quantity": "the film's energy over the compound's usual crystal, against free H2O at 0 K, in meV per cation", "methods_and_checks": [{"for": ["nothing"], "about": "Single points, in VASP unless another code is named, on r²SCAN+rVV10 structures that the learned potential PET-MAD searched, at 0 K with static nuclei. One-shot HSE06 is HSE06's energy and levels on r²SCAN+rVV10's orbitals, without self-consistency. r²SCAN+rVV10's adsorption energies of water, with no vibrations, against 10 heats measured on oxides' powders: 39% off on average (our mark is 25%), and 10 are too large in size; the changes between them are 59% off (mark 50%), and 26 of 33 go the right way. This missed our marks. r²SCAN+rVV10's adsorption energies of water and ammonia, with no vibrations, against 6 from thermal desorption off single faces of TiO2 and MgO: 24% off on average (our mark is 25%), and 5 are too large in size; the changes between them are 40% off (mark 50%), and 6 of 6 go the right way. This met our marks. r²SCAN+rVV10's surface energies with water, against 7 measured on powders: 62% off on average (our mark is 25%), and 0 are too large in size; the changes between them are 92% off (mark 50%), and 13 of 17 go the right way. This missed our marks. A search with twice the effort, from another seed, found a lower form, by over 0.02 J/m², in 3 of 34 films with an ending or moved ions that keep their phase. The largest gain was 0.09 J/m², or 8% of their mean surface energy. The records give the forms so found, but a film with no such start may have missed as much."}, {"for": ["1 × (H⁺ taken off on the polarisation's positive face and H⁺ added on its negative one)"], "about": "Single points, in VASP unless another code is named, on r²SCAN+rVV10 structures that the learned potential PET-MAD searched, at 0 K with static nuclei. One-shot HSE06 is HSE06's energy and levels on r²SCAN+rVV10's orbitals, without self-consistency. It hasn't been checked against measurements. A search with twice the effort, from another seed, found a lower form, by over 0.02 J/m², in 3 of 34 films with an ending or moved ions that keep their phase. The largest gain was 0.09 J/m², or 8% of their mean surface energy. The records give the forms so found, but a film with no such start may have missed as much."}], "members": [{"member": "nothing", "note": "Its faces have over 11 μC/cm² of uncancelled charge. The bare film that its change counts from is only metastable, 0.36 J/m² over one that has left the phase, in r²SCAN+rVV10.", "r²SCAN+rVV10": 67.9, "r²SCAN": 64.0, "PBEsol": 43.0, "LDA": -50.5, "one-shot HSE06": 97.6}, {"member": "1 × (H⁺ taken off on the polarisation's positive face and H⁺ added on its negative one)", "note": "The bare film that its change counts from is only metastable, 0.36 J/m² over one that has left the phase, in r²SCAN+rVV10. Some of its molecules are on no cation, and its levels depend on how those are turned, so they aren't compared.", "r²SCAN+rVV10": 17.7, "r²SCAN": 15.0, "PBEsol": -11.4, "LDA": -99.7, "one-shot HSE06": 50.2}], "agreement": {"margin": 3.0, "all methods": {"on_each_member's_sign": {"agree": 0, "disagree": 2}, "on_each_pair's_order": {"agree": 1, "disagree": 0}}, "r²SCAN against r²SCAN+rVV10": {"on_each_member's_sign": {"agree": 2, "disagree": 0}, "on_each_pair's_order": {"agree": 1, "disagree": 0}, "mean_difference": -3.3, "mean_absolute_difference_as_percent_of_the_mean_size": 7.7, "mean_absolute_difference_in_changes_between_members_as_percent_of_their_mean_size": 2.4}, "PBEsol against r²SCAN+rVV10": {"on_each_member's_sign": {"agree": 1, "disagree": 1}, "on_each_pair's_order": {"agree": 1, "disagree": 0}, "mean_difference": -27.0, "mean_absolute_difference_as_percent_of_the_mean_size": 63.1, "mean_absolute_difference_in_changes_between_members_as_percent_of_their_mean_size": 8.4}, "LDA against r²SCAN+rVV10": {"on_each_member's_sign": {"agree": 0, "disagree": 2}, "on_each_pair's_order": {"agree": 1, "disagree": 0}, "mean_difference": -118.0, "mean_absolute_difference_as_percent_of_the_mean_size": 275.5, "mean_absolute_difference_in_changes_between_members_as_percent_of_their_mean_size": 2.0}, "one-shot HSE06 against r²SCAN+rVV10": {"on_each_member's_sign": {"agree": 2, "disagree": 0}, "on_each_pair's_order": {"agree": 1, "disagree": 0}, "mean_difference": 31.1, "mean_absolute_difference_as_percent_of_the_mean_size": 72.7, "mean_absolute_difference_in_changes_between_members_as_percent_of_their_mean_size": 5.6}}}, {"quantity": "the polar shift in the film's middle, as a percentage of the crystal's", "methods_and_checks": ["Single points, in VASP unless another code is named, on r²SCAN+rVV10 structures that the learned potential PET-MAD searched, at 0 K with static nuclei. One-shot HSE06 is HSE06's energy and levels on r²SCAN+rVV10's orbitals, without self-consistency. It hasn't been checked against measurements. A search with twice the effort, from another seed, found a lower form, by over 0.02 J/m², in 3 of 34 films with an ending or moved ions that keep their phase. The largest gain was 0.09 J/m², or 8% of their mean surface energy. The records give the forms so found, but a film with no such start may have missed as much. With hydrogen on the faces, the levels depend on which of several nearly tied arrangements is lowest. In 33 of our first 94 watered films with several forms, those within 0.1 eV of each other differed by over 0.5 eV in the vacuum's step, and by up to 1.9 eV, or 30% of an ionisation energy."], "members": [{"member": "nothing", "note": "Its faces have over 11 μC/cm² of uncancelled charge. The bare film that its change counts from is only metastable, 0.36 J/m² over one that has left the phase, in r²SCAN+rVV10.", "r²SCAN+rVV10": 66.0}, {"member": "1 × (H⁺ taken off on the polarisation's positive face and H⁺ added on its negative one)", "note": "The bare film that its change counts from is only metastable, 0.36 J/m² over one that has left the phase, in r²SCAN+rVV10. Some of its molecules are on no cation, and its levels depend on how those are turned, so they aren't compared.", "r²SCAN+rVV10": 104.0}]}]}